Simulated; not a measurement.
{"formula": "MnC6O6N2H6S2F6", "space_group": "P-1", "property": "band gap", "method": {"name": "HSE06, without phonons or spin–orbit coupling", "program": "dft", "known_error": "We have no test on such salts of divalent manganese, and in our tests on ten ionic halides without moments, to which it gave 4 to 6 eV, HSE06 was 1.1 to 2.6 eV narrower than the measured band gap."}, "notes": ["The least direct gap is taken within one spin.", "Excitations within a partly filled d shell can absorb light far below this gap.", "Coordinates of k are in the reciprocal axes of the conventional cell.", "The remaining notes are on the crystal's structure and ground state.", "r²SCAN+U+rVV10 can choose the wrong magnetic order, or give one to a crystal that really has none."], "caution": "The crystal's structure or ground state is in some doubt; see the notes after the results.", "structure": {"cell": {"a": 5.145, "b": 8.052, "c": 8.823, "alpha": 77.67, "beta": 75.42, "gamma": 75.4}, "sites": [["Mn", "1a", 0, 0, 0], ["C", "2i", 0.0794, 0.2991, 0.1617], ["C", "2i", 0.2306, 0.4123, 0.1906], ["C", "2i", 0.4168, 0.7813, 0.4259], ["O", "2i", 0.2153, 0.8246, 0.1738], ["O", "2i", 0.3384, 0.3712, 0.8206], ["O", "2i", 0.3844, 0.0547, 0.8488], ["N", "2i", 0.0358, 0.7924, 0.8665], ["H", "2i", 0.1272, 0.4651, 0.2993], ["H", "2i", 0.2414, 0.5197, 0.0921], ["H", "2i", 0.4376, 0.3401, 0.2001], ["S", "2i", 0.4883, 0.7941, 0.2088], ["F", "2i", 0.2755, 0.932, 0.4694], ["F", "2i", 0.2726, 0.6584, 0.4963], ["F", "2i", 0.3458, 0.2608, 0.5255]], "relaxed_in": "r²SCAN+U+rVV10 (U = 1.7 eV on Mn)", "starting_structure": "a measured one from the Crystallography Open Database"}, "values": {"band_gap_eV": 5.76, "gap_type": "between opposite spins", "valence_top_at": "zone-boundary point k = (0.5, 0.5, 0.5)", "conduction_bottom_at": "zone-boundary point k = (0.5, 0.5, 0.5)", "least_direct_gap_eV": 6.36, "least_direct_gap_at": "zone-boundary point k = (0.5, 0.5, 0)", "sizes_of_the_largest_moments_within_atomic_spheres_μB": {"Mn": 4.29}}, "ground_state": {"method": "r²SCAN+U+rVV10", "program": "dft", "energy_above_hull_meV_per_atom": 286, "band_gap_eV": 4.59, "magnetic_order": "ferromagnetic", "kind_of_order_is_decided_in_this_method": false}, "notes_on_the_results": {"notes": ["The valence top is in the majority spin, and the conduction bottom in the other.", "The remaining notes are on the crystal's structure and ground state.", "The crystal's relaxation moved far from the starting structure.", "Its volume ends 9% smaller and its cell's c ends 10% shorter than in the measured structure from which it began. The calculation leaves out thermal and zero-point expansion.", "The magnetic order is undecided, since the lowest states are too close to rank with confidence.", "The gap depends on the order: in r²SCAN+U+rVV10 and on the same k-points, another state, with opposed spins and no net moment, has a gap that is 0.16 eV wider."]}, "run_times": {"this_property": ["HSE06 single point with band energies (29 atoms, 18 k-points, bands at 6 k-points, spin-polarised): 46 s on 16 vCPUs (AMD EPYC)."]}}